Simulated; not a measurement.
{"formula": "Sr2Ga5Sn", "space_group": "Cmcm", "property": "orbital make-up of the electronic states", "method": {"name": "r²SCAN, with Löwdin's projections of the states", "program": "our DFT code", "known_error": "In our tests on 61 crystals, our DFT code and VASP agreed within 0.05 eV on a centre and 1 point on a share nine times in ten, but another choice of orbitals often changes a share by 10 to 60% of itself, and typically moves a centre by 0.1 eV, or by 0.3 for an early metal's d and 0.7 for a metal's p."}, "notes": ["Our DFT code projects the states on free atoms' orbitals, made orthogonal by Löwdin's method, and our own script averages over energy, so counts and shares are approximate.", "A shell's centre is the mean energy of the middle 80% of its filled states, over all its element's atoms, and its marks are the means around their 10% and 90% points. Its count includes its share of the bonds, so a formally empty shell has one too.", "Energies are from the Fermi level, and states are counted down to −17 eV. A shell may have gaps between its marks, so its centre is a mean and needn't be a level. Weight in a distant band can pull a mark far out, and the centre too.", "Densities of states are of both spins, and are converged to about 5%, except beside narrow peaks and in dips. Those at the Fermi level are averaged over about 0.1 eV, so beside a steep edge they take in its tail.", "The rest of the states lies in shells that aren't named, such as most elements' outer s, or in no orbital, as between the atoms. Most metals' empty p shells aren't projected on, so their neighbours' counts and shares take in part of that weight.", "The empty d shell of Sr is projected on for the shares, and not for the counts.", "The d shell of Sr is wide enough to take in part of the neighbours' states, so its weight at the Fermi level can be too high.", "These states are calculated without spin–orbit coupling, which would split Sn 5p."], "caution": "The crystal's structure or ground state is in some doubt; see the notes after the results.", "structure": {"cell": {"a": 4.496, "b": 18.818, "c": 9.049}, "sites": [["Sr", "4a", 0, 0, 0], ["Sr", "4c", 0, 0.2081, 0.25], ["Ga", "4c", 0, 0.4219, 0.25], ["Ga", "8f", 0, 0.1782, 0.612], ["Ga", "8f", 0, 0.3535, 0.4999], ["Sn", "4c", 0, 0.5679, 0.25]], "relaxed_in": "r²SCAN", "starting_structure": "a calculated one from the Alexandria database"}, "values": {"filled_shells": {"Ga 4s": {"electrons_per_atom": 1.1, "centre_eV": -6.65, "lower_mark_eV": -9.7, "upper_mark_eV": -2.5}, "Ga 4p": {"electrons_per_atom": 2.3, "centre_eV": -3.25, "lower_mark_eV": -8.0, "upper_mark_eV": -0.9}, "Sn 5s": {"electrons_per_atom": 1.4, "centre_eV": -7.69, "lower_mark_eV": -9.4, "upper_mark_eV": -3.5}, "Sn 5p": {"electrons_per_atom": 3.3, "centre_eV": -2.43, "lower_mark_eV": -6.0, "upper_mark_eV": -0.7}}, "states_at_the_fermi_level_per_eV_per_atom": 0.3, "mean_states_per_eV_per_atom_in_ranges_from_the_fermi_level": {"−1.5 to 0 eV": 0.37, "−0.3 to 0 eV": 0.26, "0 to 0.3 eV": 0.29, "0 to 1.5 eV": 0.37}, "shares_at_the_fermi_level_percent": {"Ga 4p": 46, "Sr 4d": 24, "Sn 5p": 12, "Ga 4s": 12, "Sn 5s": 2, "the rest": 4}, "states_at_the_fermi_level_per_eV_per_atom_of_its_element": {"Sr 4d": 0.29, "Ga 4s": 0.057, "Ga 4p": 0.22, "Sn 5s": 0.045, "Sn 5p": 0.29}}, "ground_state": {"method": "r²SCAN", "program": "our DFT code", "energy_above_hull_meV_per_atom": 62, "magnetic_order": "none"}, "notes_on_the_results": {"notes": ["Within 1.5 eV of the Fermi level the density of states, per eV and atom and averaged over about 0.1 eV, is highest (0.58) at −1.40 eV. It stays above half of that from −2.78 to −0.68 eV, which reaches beyond those 1.5 eV. Within 1.5 eV of the Fermi level it is lowest (0.22) at −0.40 eV.", "The remaining notes are on the crystal's structure and ground state.", "The crystal's relaxation moved far from the starting structure."]}, "run_times": {"this_property": ["Our DFT code, r²SCAN single point with density of states, 2 runs (16 atoms, 256 k-points, 1,800-point k-mesh for the density of states): 2.5 to 2.8 min each on 16 vCPUs (Intel Xeon).", "Of these, the runs added for the analysis of the shells (methods run: r²SCAN) used 40 vCPU-minutes.", "Of these, the runs added for the analysis of the Fermi level (methods run: r²SCAN) used 45 vCPU-minutes.", "A calculation may also rest on runs that weren't added for it."]}}